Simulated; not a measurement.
{"material": "amorphous Si₅₇Ca₄₃ oxynitride with 28% N", "family": "silicate glasses and oxynitrides", "design": {"base": "Si", "second": "Ca", "second_percent": 43, "third": null, "third_percent": 0, "fourth": null, "fourth_percent": 0, "nitrogen": 28}, "nominal_atomic_percent": {"Ca": 18.09, "N": 16.22, "O": 41.71, "Si": 23.98}, "method": "One cell of this glass, which learned potentials quenched from the melt and DFT then relaxed. One cell's values scatter about the glass's. Springs kept the hot anions from pairing. So fast a quench leaves more disorder than a real glass has, and the composition may really crystallise or unmix. VASP then calculated the cells in r²SCAN+rVV10 at one k-point, without spin. A cell counts as relaxed if no force is over 0.15 eV/Å. A learned potential proposes how the ions follow a strain or a field, and directions in which it slides are pinned. That can leave one cell's modulus a fifth too high. The moduli are Voigt's averages, an upper bound. Neighbours are counted within 1.32 times the cation's usual distance to its three nearest anions, and their means are over the cations. The mean bond length averages each kind of bond's median. The formation energy is from the elements' crystals and molecules, whose runs had their own cutoff and k-meshes, with no correction. The electrons' responses are plain r²SCAN's. The spectrum is of independent electrons on a finer mesh, with the empty bands raised by HSE06's shift. Tauc's line is fitted where α is 30,000 to 200,000 per cm, and no gap is given where it ends well below the cells' lowest transitions. The index is at 633 nm, from ε∞ in a finite field, with that spectrum's dispersion.", "check_against_measurements": {"summary": "Against measurements on dense films and bulk glasses of oxides and oxynitrides, this method's mean error, and its root-mean-square error in a change, were: density 1% low and 5% (45 cases); Young's modulus 18% low and 21% (29 cases); index 1% high and 3% (34 cases); dielectric constant κ 3% low and 37% (76 cases); Tauc gap 13% low and 23% (31 cases, and 1 with no value). Over amorphous materials of all sorts, they were 1% high and 2% for 50 bond lengths, and 1% high and 13% for 53 coordination numbers. No formation energy or thermal conductivity was compared.", "properties": {"density": {"bar": "met", "least_change_taken_as_resolved": "12%"}, "Young's modulus": {"bar": "missed, with an error in a change of 21% (23% among films), against a bar of 11% and 64% for predicting no change", "least_change_taken_as_resolved": "26%"}, "refractive index": {"bar": "missed, with an error in a change of 4.1% among films, against a bar of 3.5% and 19% for predicting no change", "least_change_taken_as_resolved": "7%"}, "dielectric constant κ": {"bar": "missed, with an error in a change of 37% (45% among films), against a bar of 15% and 90% for predicting no change", "least_change_taken_as_resolved": "45%"}, "Tauc gap": {"bar": "missed, with an error in a change of 23%, against a bar of 9% and 39% for predicting no change", "least_change_taken_as_resolved": "26%"}, "mean bond length": {"bar": "missed, with an error in a change of 2.7% among films, against a bar of 2% and 22% for predicting no change", "least_change_taken_as_resolved": "4%"}, "mean coordination number": {"bar": "missed, with an error in a change of 13% (15% among films), against a bar of 10% and 69% for predicting no change", "least_change_taken_as_resolved": "17%"}}}, "atoms_in_the_cell": {"Ca": 18, "N": 16, "O": 42, "Si": 24}, "density_g_per_cm3": 2.93, "youngs_modulus_gpa": 95.943, "mean_coordination": 4.881, "mean_bond_length_angstrom": 2.073, "formation_energy_ev_per_atom": -2.635, "static_dielectric_constant": 10.134, "refractive_index": 1.772, "tauc_gap_ev": 5.108, "bulk_modulus_gpa": 70.049, "shear_modulus_gpa": 37.722, "electronic_dielectric_constant": 3.066, "hse06_gap_between_levels_at_gamma_ev": 3.702, "failures": [], "structure_from_the_learned_potential": {"cubic_cell_side_angstrom": 10.963, "positions_angstrom": {"Ca": [[0.905, 4.482, 0.21], [9.837, 5.903, 2.282], [3.933, 9.98, 0.671], [6.245, 1.657, 6.001], [7.957, 9.024, 10.217], [6.7, 4.04, 3.691], [1.245, 2.011, 7.851], [6.468, 6.571, 0.697], [6.36, 5.383, 8.399], [0.391, 0.31, 0.34], [3.945, 7.078, 6.31], [8.347, 1.097, 2.03], [6.469, 1.68, 9.216], [10.816, 10.513, 4.5], [3.078, 9.34, 4.05], [0.623, 9.236, 8.121], [1.742, 2.163, 2.992], [6.617, 9.714, 3.755]], "N": [[2.527, 0.042, 7.142], [10.155, 6.463, 5.591], [3.021, 5.869, 1.941], [5.598, 4.408, 1.632], [2.965, 1.574, 9.43], [9.021, 8.537, 3.863], [8.951, 5.205, 8.041], [9.52, 4.954, 10.882], [6.534, 8.933, 8.146], [9.42, 8.004, 1.052], [9.49, 3.532, 6.282], [1.687, 7.032, 6.834], [9.075, 2.66, 9.199], [5.194, 1.801, 0.324], [10.234, 7.325, 9.417], [4.465, 7.179, 8.506]], "O": [[3.217, 4.821, 6.839], [4.463, 0.529, 5.078], [7.606, 6.613, 9.846], [8.7, 0.269, 10.497], [7.664, 9.818, 1.858], [6.433, 1.247, 3.598], [2.79, 2.418, 5.953], [8.044, 5.982, 3.805], [7.036, 3.224, 7.464], [8.675, 2.981, 3.646], [2.838, 4.416, 4.276], [8.277, 0.521, 7.959], [2.585, 8.635, 2.064], [0.647, 9.23, 10.576], [5.311, 8.587, 5.503], [10.424, 2.503, 0.578], [10.849, 0.552, 8.907], [2.523, 0.983, 1.017], [0.04, 1.977, 4.52], [1.048, 8.775, 5.048], [7.323, 10.14, 5.928], [0.787, 6.839, 0.877], [5.075, 0.943, 7.746], [2.928, 7.655, 10.713], [1.451, 6.553, 4.051], [4.078, 9.93, 9.196], [10.135, 10.499, 2.284], [7.598, 7.48, 6.014], [0.811, 4.439, 2.543], [2.051, 0.313, 4.406], [3.054, 3.53, 0.564], [3.941, 2.242, 3.15], [5.655, 8.544, 10.683], [4.653, 10.463, 2.758], [5.17, 3.774, 5.419], [6.286, 3.88, 9.967], [7.779, 2.883, 0.756], [8.767, 1.096, 5.459], [2.26, 5.57, 9.163], [0.588, 4.61, 7.344], [4.417, 5.63, 10.68], [9.988, 9.953, 6.619]], "Si": [[1.883, 5.557, 7.551], [3.498, 1.925, 0.055], [9.551, 2.494, 4.893], [6.624, 8.731, 6.517], [3.681, 0.411, 8.382], [10.056, 5.123, 6.698], [2.322, 7.323, 1.236], [4.831, 0.983, 3.436], [10.721, 7.928, 10.915], [8.664, 7.167, 4.77], [4.046, 4.76, 1.087], [9.326, 0.945, 9.188], [8.692, 10.821, 6.531], [1.991, 5.287, 3.221], [5.199, 8.656, 9.091], [9.183, 3.305, 10.848], [9.137, 6.057, 9.586], [3.505, 6.543, 9.688], [3.593, 3.784, 5.567], [0.769, 7.254, 5.415], [6.131, 3.227, 0.477], [2.935, 0.762, 5.686], [9.13, 9.156, 2.265], [8.576, 3.521, 7.777]]}}, "structure_relaxed_by_dft": {"cubic_cell_side_angstrom": 10.91, "positions_angstrom": {"Ca": [[0.908, 4.399, 0.182], [9.891, 5.886, 2.341], [3.88, 9.945, 0.672], [6.216, 1.654, 5.98], [7.905, 8.971, 10.17], [6.747, 3.975, 3.663], [1.207, 2.052, 7.752], [6.49, 6.567, 0.769], [6.274, 5.314, 8.417], [0.374, 0.292, 0.313], [4.08, 6.797, 6.172], [8.347, 1.099, 2.041], [6.42, 1.634, 9.183], [10.784, 10.416, 4.482], [3.117, 9.277, 4.102], [0.648, 9.218, 8.065], [1.633, 2.051, 2.923], [6.549, 9.738, 3.72]], "N": [[2.477, 0.076, 7.076], [10.07, 6.449, 5.62], [3.043, 5.856, 1.952], [5.585, 4.38, 1.637], [2.932, 1.611, 9.353], [8.976, 8.52, 3.868], [8.874, 5.169, 8.034], [9.48, 4.933, 10.856], [6.494, 8.937, 8.11], [9.399, 7.962, 1.058], [9.407, 3.519, 6.264], [1.801, 6.866, 6.619], [9.016, 2.639, 9.184], [5.154, 1.766, 0.342], [10.173, 7.295, 9.36], [4.422, 7.173, 8.424]], "O": [[3.264, 4.65, 6.98], [4.441, 0.589, 5.032], [7.542, 6.577, 9.829], [8.692, 0.237, 10.443], [7.627, 9.779, 1.855], [6.374, 1.378, 3.543], [2.727, 2.438, 5.826], [8.008, 5.962, 3.769], [6.969, 3.18, 7.454], [8.765, 2.975, 3.59], [2.916, 4.738, 4.445], [8.234, 0.54, 7.894], [2.587, 8.589, 2.105], [0.688, 9.175, 10.518], [5.229, 8.543, 5.464], [10.376, 2.468, 0.6], [10.81, 0.557, 8.833], [2.485, 0.978, 0.981], [0.107, 1.931, 4.652], [1.061, 8.691, 4.994], [7.251, 10.1, 5.877], [0.805, 6.774, 0.846], [5.029, 0.946, 7.691], [2.95, 7.644, 10.686], [1.124, 6.466, 3.822], [4.014, 9.903, 9.149], [10.106, 10.457, 2.277], [7.506, 7.44, 5.983], [0.951, 4.252, 2.525], [2.049, 0.268, 4.337], [3.054, 3.533, 0.518], [3.819, 2.327, 3.163], [5.614, 8.518, 10.633], [4.616, 10.493, 2.728], [5.183, 3.777, 5.407], [6.281, 3.812, 9.934], [7.746, 2.847, 0.792], [8.701, 1.08, 5.387], [2.212, 5.598, 9.139], [0.57, 4.575, 7.351], [4.426, 5.613, 10.606], [9.929, 9.886, 6.585]], "Si": [[1.908, 5.483, 7.513], [3.468, 1.927, 0.031], [9.543, 2.473, 4.899], [6.545, 8.701, 6.484], [3.625, 0.43, 8.32], [9.983, 5.105, 6.706], [2.323, 7.292, 1.247], [4.767, 1.078, 3.387], [10.688, 7.881, 10.854], [8.604, 7.142, 4.762], [4.046, 4.746, 1.073], [9.285, 0.942, 9.132], [8.632, 10.758, 6.472], [2.004, 5.251, 3.208], [5.148, 8.642, 9.037], [9.133, 3.289, 10.825], [9.077, 6.028, 9.559], [3.495, 6.537, 9.634], [3.603, 3.78, 5.574], [0.751, 7.164, 5.317], [6.102, 3.185, 0.503], [2.896, 0.779, 5.616], [9.093, 9.109, 2.263], [8.504, 3.495, 7.763]]}}, "run_times": ["melt and quench on the learned potential PET-MAD-S 1.6 (with VASP's single points, to correct its pressure), 6 runs (97 to 100 atoms): 6,765 to 9,117 s each on 4 vCPUs (AMD EPYC).", "r²SCAN+rVV10 relaxation in VASP, 6 runs (97 to 100 atoms): 236 to 476 s each on 16 vCPUs (AMD EPYC, Intel Xeon).", "r²SCAN response to a field in VASP, 4 runs (97 to 100 atoms): 890 to 1,940 s each on 16 vCPUs (AMD EPYC, Intel Xeon).", "r²SCAN+rVV10 force constants in VASP, 4 runs (97 to 100 atoms): 522 to 1,241 s each on 16 vCPUs (AMD EPYC, Intel Xeon).", "r²SCAN+rVV10 elastic constants in VASP, 6 runs (97 to 100 atoms): 884 to 1,566 s each on 16 vCPUs (AMD EPYC, Intel Xeon).", "HSE06 levels in VASP, 4 runs (97 to 100 atoms): 145 to 295 s each on 16 vCPUs (AMD EPYC, Intel Xeon).", "r²SCAN optical spectrum in VASP, 4 runs (97 to 100 atoms): 445 to 1,575 s each on 16 vCPUs (AMD EPYC, Intel Xeon)."]}